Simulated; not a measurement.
{"series": "β-Hydride elimination from X in CuX, in the gas", "what_changes": "the ligand X", "about": "These values are gathered from the members' own records, and the series may have further members that aren't given here. A pair of members is compared in the methods that have both. The methods disagree on it if two put it in opposite orders, each by more than any stated margin, and it's otherwise too close to tell if one is within that margin. Signs are counted likewise. A percentage is null where the mean size is within the margin. Agreement between methods doesn't show that they're right.", "quantities": [{"quantity": "the reaction's enthalpy at 298 K, in kJ/mol", "methods_and_checks": ["Single points, in Gaussian bases, on PBE0-D3(BJ) structures, with shared vibrational and spin–orbit terms. CCSD(T) is in a triple-zeta basis, with MP2's correction to quadruple zeta. A member may never have been made. The check that follows covers only the members that are marked as within it. On 16 measured enthalpies of reductive elimination (of H2, CH4, SiH4 or a halogen, mostly from groups 13 and 14), ωB97M-V is off by a mean of 11 kJ/mol (3.7%), and passes the marks that were set beforehand."], "members": [{"member": "CuEt (X = Et)", "ωB97M-V": 95.9, "PBE0-D3(BJ)": 115.7, "r²SCAN-D4": 116.9, "ωB97M(2)": 107.5, "CCSD(T)": 103.4}, {"member": "Cu(NMe2) (X = NMe2, dimethylamido)", "ωB97M-V": 56.4, "PBE0-D3(BJ)": 71.7, "r²SCAN-D4": 75.9, "ωB97M(2)": 69.7, "CCSD(T)": 69.4}, {"member": "Cu(NEtMe) (X = NEtMe, ethylmethylamido)", "ωB97M-V": 42.5, "PBE0-D3(BJ)": 55.4, "r²SCAN-D4": 59.3, "ωB97M(2)": 56.6, "CCSD(T)": 59.9}, {"member": "Cu(NEt2) (X = NEt2, diethylamido)", "ωB97M-V": 48.2, "PBE0-D3(BJ)": 61.3, "r²SCAN-D4": 65.5, "ωB97M(2)": 62.1, "CCSD(T)": 67.0}, {"member": "Cu(OMe) (X = OMe, methoxo)", "note": "CCSD(T) is unsure for Cu(OMe), whose T1 diagnostic is 0.041.", "ωB97M-V": 67.5, "PBE0-D3(BJ)": 77.6, "r²SCAN-D4": 80.8, "ωB97M(2)": 73.7, "CCSD(T)": 70.5}, {"member": "Cu(OEt) (X = OEt, ethoxo)", "ωB97M-V": 47.0, "PBE0-D3(BJ)": 54.9, "r²SCAN-D4": 57.4, "ωB97M(2)": 55.2, "CCSD(T)": 56.7}, {"member": "Cu(OiPr) (X = OiPr, isopropoxo)", "ωB97M-V": 36.9, "PBE0-D3(BJ)": 43.2, "r²SCAN-D4": 46.1, "ωB97M(2)": 47.2, "CCSD(T)": 52.1}], "agreement": {"margin": 4.0, "all methods": {"on_each_member's_sign": {"agree": 7, "disagree": 0}, "on_each_pair's_order": {"agree": 16, "disagree": 0, "too_close_to_tell": 5}}, "PBE0-D3(BJ) against ωB97M-V": {"on_each_member's_sign": {"agree": 7, "disagree": 0}, "on_each_pair's_order": {"agree": 19, "disagree": 0, "too_close_to_tell": 2}, "mean_difference": 12.2, "mean_absolute_difference_as_percent_of_the_mean_size": 21.7, "mean_absolute_difference_in_changes_between_members_as_percent_of_their_mean_size": 24.7}, "r²SCAN-D4 against ωB97M-V": {"on_each_member's_sign": {"agree": 7, "disagree": 0}, "on_each_pair's_order": {"agree": 19, "disagree": 0, "too_close_to_tell": 2}, "mean_difference": 15.4, "mean_absolute_difference_as_percent_of_the_mean_size": 27.3, "mean_absolute_difference_in_changes_between_members_as_percent_of_their_mean_size": 24.4}, "ωB97M(2) against ωB97M-V": {"on_each_member's_sign": {"agree": 7, "disagree": 0}, "on_each_pair's_order": {"agree": 18, "disagree": 0, "too_close_to_tell": 3}, "mean_difference": 11.1, "mean_absolute_difference_as_percent_of_the_mean_size": 19.7, "mean_absolute_difference_in_changes_between_members_as_percent_of_their_mean_size": 16.1}, "CCSD(T) against ωB97M-V": {"on_each_member's_sign": {"agree": 7, "disagree": 0}, "on_each_pair's_order": {"agree": 16, "disagree": 0, "too_close_to_tell": 5}, "mean_difference": 12.1, "mean_absolute_difference_as_percent_of_the_mean_size": 21.5, "mean_absolute_difference_in_changes_between_members_as_percent_of_their_mean_size": 30.8}}}, {"quantity": "the saddle point's enthalpy over the separate reactants at 298 K, in kJ/mol", "methods_and_checks": ["Single points, in Gaussian bases, on PBE0-D3(BJ) structures, with shared vibrational and spin–orbit terms. CCSD(T) is in a triple-zeta basis, with MP2's correction to quadruple zeta. A member may never have been made. The check that follows covers only the members that are marked as within it. A check on 9 measured activation energies (of β-hydride elimination from alkyls of B, Al and Ga, and of the decay of SiH4, Si2H6 and GeH4) missed its marks, as only 5 gave a saddle in PBE0. With ωB97M-V added for such saddles, 9 of the same cases give one, and ωB97M-V is off by a mean of 10 kJ/mol (6.3%), and most on Si2H6, whose saddle lies under its products. Its changes between like molecules are 83% off, and too few are clear for a verdict."], "members": [{"member": "CuEt (X = Et)", "ωB97M-V": 169.2, "PBE0-D3(BJ)": 175.3, "r²SCAN-D4": 167.3, "ωB97M(2)": 168.0, "CCSD(T)": 162.7}, {"member": "Cu(NMe2) (X = NMe2, dimethylamido)", "ωB97M-V": 135.0, "PBE0-D3(BJ)": 139.3, "r²SCAN-D4": 139.1, "ωB97M(2)": 140.2, "CCSD(T)": 132.3}, {"member": "Cu(NEtMe) (X = NEtMe, ethylmethylamido)", "ωB97M-V": 130.5, "PBE0-D3(BJ)": 135.2, "r²SCAN-D4": 134.3, "ωB97M(2)": 134.0, "CCSD(T)": 126.8}, {"member": "Cu(NEt2) (X = NEt2, diethylamido)", "ωB97M-V": 132.6, "PBE0-D3(BJ)": 137.0, "r²SCAN-D4": 134.9, "ωB97M(2)": 135.1, "CCSD(T)": 127.3}, {"member": "Cu(OMe) (X = OMe, methoxo)", "note": "CCSD(T) is unsure for Cu(OMe), whose T1 diagnostic is 0.041.", "ωB97M-V": 104.0, "PBE0-D3(BJ)": 104.7, "r²SCAN-D4": 102.4, "ωB97M(2)": 106.6, "CCSD(T)": 96.0}, {"member": "Cu(OEt) (X = OEt, ethoxo)", "ωB97M-V": 98.2, "PBE0-D3(BJ)": 99.4, "r²SCAN-D4": 97.4, "ωB97M(2)": 100.4, "CCSD(T)": 91.8}, {"member": "Cu(OiPr) (X = OiPr, isopropoxo)", "ωB97M-V": 95.4, "PBE0-D3(BJ)": 97.3, "r²SCAN-D4": 95.6, "ωB97M(2)": 97.2, "CCSD(T)": 89.9}], "agreement": {"margin": 4.0, "all methods": {"on_each_member's_sign": {"agree": 7, "disagree": 0}, "on_each_pair's_order": {"agree": 18, "disagree": 0, "too_close_to_tell": 3}}, "PBE0-D3(BJ) against ωB97M-V": {"on_each_member's_sign": {"agree": 7, "disagree": 0}, "on_each_pair's_order": {"agree": 18, "disagree": 0, "too_close_to_tell": 3}, "mean_difference": 3.33, "mean_absolute_difference_as_percent_of_the_mean_size": 2.7, "mean_absolute_difference_in_changes_between_members_as_percent_of_their_mean_size": 7.9}, "r²SCAN-D4 against ωB97M-V": {"on_each_member's_sign": {"agree": 7, "disagree": 0}, "on_each_pair's_order": {"agree": 18, "disagree": 0, "too_close_to_tell": 3}, "mean_difference": 0.871, "mean_absolute_difference_as_percent_of_the_mean_size": 1.7, "mean_absolute_difference_in_changes_between_members_as_percent_of_their_mean_size": 9.9}, "ωB97M(2) against ωB97M-V": {"on_each_member's_sign": {"agree": 7, "disagree": 0}, "on_each_pair's_order": {"agree": 18, "disagree": 0, "too_close_to_tell": 3}, "mean_difference": 2.37, "mean_absolute_difference_as_percent_of_the_mean_size": 2.2, "mean_absolute_difference_in_changes_between_members_as_percent_of_their_mean_size": 7.1}, "CCSD(T) against ωB97M-V": {"on_each_member's_sign": {"agree": 7, "disagree": 0}, "on_each_pair's_order": {"agree": 18, "disagree": 0, "too_close_to_tell": 3}, "mean_difference": -5.44, "mean_absolute_difference_as_percent_of_the_mean_size": 4.4, "mean_absolute_difference_in_changes_between_members_as_percent_of_their_mean_size": 7.0}}}]}